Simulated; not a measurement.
{"formula": "La2RuZn6", "space_group": "C2/m", "property": "orbital make-up of the electronic states", "method": {"name": "r²SCAN, with Löwdin's projections of the states", "program": "our DFT code", "known_error": "In our tests on 61 crystals, our DFT code and VASP agreed within 0.05 eV on a centre and 1 point on a share nine times in ten, but another choice of orbitals often changes a share by 10 to 60% of itself, and typically moves a centre by 0.1 eV, or by 0.3 for an early metal's d and 0.7 for a metal's p."}, "notes": ["Our DFT code projects the states on free atoms' orbitals, made orthogonal by Löwdin's method, and our own script averages over energy, so counts and shares are approximate.", "A shell's centre is the mean energy of the middle 80% of its filled states, over all its element's atoms, and its marks are the means around their 10% and 90% points. Its count includes its share of the bonds, so a formally empty shell has one too.", "In our tests against measurement (in arXiv:1505.05245 and arXiv:2007.11150), r²SCAN put the d states of Zn and Cd 1.6 to 3.2 eV too high.", "Energies are from the Fermi level, and states are counted down to −12 eV, or −17 for La 5d and Zn 3d. A shell may have gaps between its marks, so its centre is a mean and needn't be a level. Weight in a distant band can pull a mark far out, and the centre too.", "Densities of states are of both spins, and are converged to about 5%, except beside narrow peaks and in dips. Those at the Fermi level are averaged over about 0.1 eV, so beside a steep edge they take in its tail.", "The rest of the states lies in shells that aren't named, such as most elements' outer s, or in no orbital, as between the atoms. Most metals' empty p shells aren't projected on, so their neighbours' counts and shares take in part of that weight.", "The d shell of La is wide enough to take in part of the neighbours' states, so its weight in the filled states and at the Fermi level can be too high.", "The f shell of La is empty in the free atom, so its count is mixed in from other states, and its weight in the filled states and at the Fermi level depends much on the projection."], "caution": "The crystal's structure or ground state is in some doubt; see the notes after the results.", "values": {"filled_shells": {"La 5d": {"electrons_per_atom": 2.9, "centre_eV": -2.16, "lower_mark_eV": -5.7, "upper_mark_eV": -0.4}, "La 4f": {"electrons_per_atom": 0.2, "centre_eV": -1.47, "lower_mark_eV": -4.8, "upper_mark_eV": -0.3}, "Ru 4d": {"electrons_per_atom": 7.8, "centre_eV": -1.89, "lower_mark_eV": -4.0, "upper_mark_eV": -0.9}, "Zn 3d": {"electrons_per_atom": 10.0, "centre_eV": -7.36, "lower_mark_eV": -7.8, "upper_mark_eV": -7.0}}, "states_at_the_fermi_level_per_eV_per_atom": 0.37, "mean_states_per_eV_per_atom_in_ranges_from_the_fermi_level": {"−1.5 to 0 eV": 0.54, "−0.3 to 0 eV": 0.4, "0 to 0.3 eV": 0.42, "0 to 1.5 eV": 0.56}, "shares_at_the_fermi_level_percent": {"La 5d": 43, "Ru 4d": 17, "La 4f": 5, "Zn 3d": 2, "the rest": 33}, "states_at_the_fermi_level_per_eV_per_atom_of_its_element": {"La 5d": 0.71, "La 4f": 0.077, "Ru 4d": 0.57, "Zn 3d": 0.009}}, "structure": {"cell": {"a": 10.308, "b": 6.394, "c": 5.361, "beta": 99.26}, "sites": [["La", "4i", 0.3017, 0, 0.17], ["Ru", "2a", 0, 0, 0], ["Zn", "4i", 0.1277, 0, 0.6247], ["Zn", "8j", 0.0758, 0.2995, 0.2984]], "relaxed_in": "r²SCAN", "starting_structure": "a calculated one from the Alexandria database"}, "ground_state": {"method": "r²SCAN", "program": "our DFT code", "energy_above_hull_meV_per_atom": 84, "magnetic_order": "none"}, "notes_on_the_results": {"notes": ["Within 1.5 eV of the Fermi level the density of states, per eV and atom and averaged over about 0.1 eV, is highest (0.90) at the lower end of that range. Within 1.5 eV of the Fermi level it is lowest (0.37) at the Fermi level.", "The remaining notes are on the crystal's structure and ground state.", "Started from a learned potential's guess instead, DFT relaxes the crystal into another form, with space group C2/m and 18.62 Å³ per atom, which is 8 meV per atom lower, and which the energy above the hull doesn't count."]}, "run_times": {"this_property": ["Our DFT code, r²SCAN single point with density of states (9 atoms, 7×7×7 k-mesh, 1,872-point k-mesh for the density of states): 43 s on 16 vCPUs (AMD EPYC)."]}}